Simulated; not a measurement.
{"formula": "La5Si2P2", "space_group": "Cmce", "property": "vacancy", "of": {"defect": "Si vacancy", "charge": 0}, "method": {"name": "r²SCAN+rVV10 supercell, relaxed in a fixed cell", "program": "dft", "known_error": "In 25 pure metals the vacancy's energy was 0.3 eV from the measured one on average and up to 1.1 eV off; no alloy or metallic compound was checked, and of magnetic compounds only two oxides, whose O vacancies were 0.3 and 0.9 eV too high."}, "notes": ["It is in a ferromagnetic supercell of 54 atoms that repeats every 11.3 Å.", "In the compound the chemical potential of Si is at most its element's, and wherever it is lower, the vacancy costs less by as much."], "caution": "Some of these results are doubtful; see the notes after them.", "structure": {"cell": {"a": 15.098, "b": 7.925, "c": 8.039}, "sites": [["La", "4a", 0, 0, 0], ["La", "16g", 0.1428, 0.1762, 0.3305], ["Si", "8f", 0, 0.1107, 0.6109], ["P", "8d", 0.2, 0, 0]], "relaxed_in": "r²SCAN+rVV10", "starting_structure": "a calculated one from the Alexandria database"}, "values": {"formation_energy_with_its_atom_put_in_its_element_eV": 2.75, "the_same_with_no_atom_moved_eV": 2.93, "element_as": "Si (space group Fd-3m)", "change_of_net_moment_muB": null}, "ground_state": {"method": "r²SCAN+rVV10", "program": "dft", "energy_above_hull_meV_per_atom": 14, "magnetic_order": "ferromagnetic", "kind_of_order_is_decided_in_this_method": false}, "notes_on_the_results": {"notes": ["Relaxing moves the nearest atom, Si, by 0.08 Å outwards.", "It changes the crystal's net moment by −2.42 μB. The supercell loses most of its net moment, so a lone defect's effect on the moment may be very different.", "A learned potential (PET-OMat) gave DFT its first guess, and found no other low minimum by pushing the atoms around this vacancy.", "The remaining notes are on the crystal's structure and ground state.", "The magnetic order is undecided, since the lowest states are too close to rank with confidence. DFT often gives a metal weak moments that the real one lacks, so this one's may not be real."]}, "run_times": {"this_property": ["The learned potential PET-OMat, relaxations of a supercell with a vacancy (53 atoms, 1 defect position): 21 s on 16 vCPUs (AMD EPYC).", "r²SCAN+rVV10 relaxation in a fixed cell, 2 runs (12 k-points, spin-polarised, 4 steps): 4.3 min (54 atoms) and 7.5 min (53 atoms) on 16 vCPUs (Intel Xeon).", "r²SCAN+rVV10 single point, 4 runs (spin-polarised): from 21 s (18 atoms, 36 k-points) to 12 min (53 atoms, 96 k-points) on 16 vCPUs, summing to 16 min.", "Together these used 7.4 vCPU-hours.", "Its runs, timed or not, include those on the perfect crystal, but not any shared ones behind its element's energy."]}}